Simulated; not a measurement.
{"formula": "CuGaS2", "space_group": "I-42d", "property": "how the gap and the moments change with volume and pressure", "method": {"name": "a calculation under pressure, starting from the crystal as relaxed in rev-vdW-DF2", "program": "VASP 6.6.1", "run_in": "rev-vdW-DF2", "as_run": ["VASP calculated the response to pressure, in rev-vdW-DF2."], "in_general": "The crystal is held at 2% less and more volume, or 1% if its gap is narrow, with its shape and atoms relaxed, in the ground state's own method and magnetic order. The gap is that method's own, and not a hybrid's. No slope counts where the two sides differ widely, as when another band edge or spin state takes over. Our DFT code or VASP gives each cell's forces, stress, moments and levels. Our DFT code relaxes the atoms, and our own scripts do so for VASP, whose stress they correct for its cutoff. They also choose the cells and take differences."}, "structure": {"cell": {"a": 5.345, "c": 10.581}, "sites": [["Cu", "4a", 0, 0, 0], ["Ga", "4b", 0, 0, 0.5], ["S", "8d", 0.2476, 0.25, 0.125]], "relaxed_in": "rev-vdW-DF2", "starting_structure": "a measured one from the Crystallography Open Database"}, "values": {"gap's_slope_with_the_logarithm_of_the_volume_in_eV": -4.94, "gap's_slope_with_pressure_in_meV_per_GPa": 62.3, "least_direct_gap's_slope_with_the_logarithm_of_the_volume_in_eV": -4.94, "growth_of_the_moments_for_1%_more_volume_in_%": null, "bulk_modulus_under_hydrostatic_pressure_in_GPa": 79}, "notes_on_the_results": {"notes": ["VASP calculated the response to pressure, in rev-vdW-DF2.", "Under pressure: with 2% less and more volume (steps of 0.02 in ln V), and the shape and atoms relaxed, the pressure changes by +1.66 and −1.51 GPa, which is a bulk modulus of 79.2 GPa. Each 1% of volume changes a by 0.34% and c by 0.32%.", "The rev-vdW-DF2 gap changes by +100 meV when squeezed and by −97 meV when stretched, so dE/d ln V is −4.94 eV and dE/dP is 62.3 meV per GPa.", "The gap stays direct, so the least direct gap has the same slope."]}, "run_times": {"this_calculation": ["The learned potential PET-OMat, finite-difference Hessian to precondition DFT's relaxation, 5 runs (8 atoms): 8 to 9 s each on 4 vCPUs (AMD EPYC), summing to 41 s.", "VASP, rev-vdW-DF2 relaxation in a fixed cell, 5 runs (8 atoms, 245 k-points): from 40 s (1 step) to 80 s (2 steps) on 16 vCPUs, summing to 4.7 min.", "VASP, rev-vdW-DF2 single point with band energies, 3 runs (8 atoms, 147 k-points, bands at 40 k-points): 40 to 46 s each on 16 vCPUs, summing to 2.2 min.", "Together these used 1.9 vCPU-hours."]}}